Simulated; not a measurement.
{"formula": "KDy(SO4)2·H2O", "space_group": "P2_1/c", "property": "surface energy and band edges", "of": {"face": "(0 0 1)", "termination": "KO (out of KSO), with O at 0.90 Å, O at 1.07 Å, S (out of KSO) at 1.23 Å and H at 1.63 Å beneath it as cut"}, "method": {"name": "r²SCAN on a slab", "program": "our DFT code"}, "notes": ["The cut isn't flat, but goes round some atoms.", "The cut breaks 12.1 K–O (2.83 to 3.35 Å) and 4.8 Dy–O (2.29 to 2.38 Å) bonds per nm², besides 2.4 H···O (2.15 Å) hydrogen bonds, for the two new faces together.", "The slab is bare and stoichiometric. A learned potential (PET-OMat) chose its cut and starting positions, from which r²SCAN relaxed it, with its middle held.", "The remaining notes are on the crystal's structure and ground state.", "Dy is calculated as trivalent, with its 4f electrons held in the core, so their moment and levels are left out. Its PAW file is pslibrary's, regenerated with an added f projector that was set by agreement with VASP.", "The gap in r²SCAN is usually too narrow, but the 4f levels that are left out, above all Pr's and Tb's, can really lie inside a wide gap, and make the real one narrower still."], "caution": "Some of these results are doubtful; see the notes after them.", "structure": {"cell": {"a": 10.093, "b": 8.211, "c": 10.28, "beta": 119.11}, "sites": [["K", "4e", 0.2073, 0.1669, 0.1848], ["Dy", "4e", 0.2543, 0.6413, 0.0403], ["H", "4e", 0.4397, 0.5563, 0.6394], ["H", "4e", 0.3207, 0.5165, 0.4785], ["S", "4e", 0.0529, 0.6347, 0.183], ["S", "4e", 0.4932, 0.2064, 0.5958], ["O", "4e", 0.0619, 0.7594, 0.0821], ["O", "4e", 0.0841, 0.7083, 0.3255], ["O", "4e", 0.1014, 0.0641, 0.3854], ["O", "4e", 0.166, 0.5091, 0.2017], ["O", "4e", 0.3358, 0.5809, 0.564], ["O", "4e", 0.3769, 0.6182, 0.902], ["O", "4e", 0.4002, 0.0918, 0.6291], ["O", "4e", 0.4022, 0.2109, 0.9544], ["O", "4e", 0.445, 0.6738, 0.2801]], "relaxed_in": "r²SCAN", "starting_structure": "a calculated one from the Materials Project", "slab": {"atoms": 180, "thickness_A": 26.9, "surface_cell": {"a": 8.21, "b": 10.09, "gamma": 90.0}}}, "values": {"surface_energy_J_per_m2": null, "ionisation_energy_eV": null, "electron_affinity_eV": null}, "ground_state": {"method": "r²SCAN", "program": "our DFT code", "energy_above_hull_meV_per_atom": 0, "magnetic_order_without_4f_moments": "none"}, "notes_on_the_results": {"notes": ["More than 3.5 Å below the face, neighbouring atoms move 0.5 Å against each other as the slab relaxes, so it may no longer be a piece of this crystal. So its figures are unreliable, and none is given as a value.", "The remaining notes are on the crystal's structure and ground state.", "The crystal's relaxation moved far from the starting structure.", "Learned potentials relaxed some other structures of this formula and put them higher, and DFT didn't calculate them, so one may still be lower."], "on_the_method": {"known_error": "None applies, since it gives no value."}}, "run_times": {"this_property": ["The learned potential PET-OMat, first guess at the structure, which DFT may not use (60 atoms): 20 s on 4 vCPUs (AMD EPYC).", "The learned potential PET-OMat, screening and relaxations of candidate slabs, 4 runs: from 4.4 min (at most 128 atoms, 1 face) to 23 min (at most 128 atoms, 9 faces) on 16 vCPUs, summing to 55 min.", "Our DFT code, r²SCAN relaxation in a fixed cell, 6 runs (4 k-points, cell with vacuum): from 2.1 min (120 atoms, 10 steps) to 7.3 min (180 atoms, 20 steps) on 16 vCPUs, summing to 24 min.", "Our DFT code, r²SCAN single point, 11 runs: from 17 s (60 atoms, 16 k-points) to 2.7 min (180 atoms, 6 k-points, cell with vacuum) on 16 vCPUs, summing to 11 min.", "Our DFT code, r²SCAN single point with band energies, 4 runs: from 20 s (60 atoms, 12 k-points, bands at 1 k-point) to 4.4 min (180 atoms, 6 k-points, bands at 14 k-points, cell with vacuum) on 16 vCPUs, summing to 10 min.", "Our DFT code, r²SCAN single point with band energies (60 atoms, 8 k-points, bands at 1 k-point): 30 s on 4 vCPUs (Intel Xeon).", "Our DFT code, HSE06 single point, 3 runs: from 2.9 min (60 atoms, 8 k-points) to 93 min (120 atoms, 2 k-points, cell with vacuum) on 32 vCPUs, summing to 2.2 h.", "Together these used 96 vCPU-hours.", "These runs were for 3 cuts of its faces together."]}}